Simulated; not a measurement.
{"subject": "InAlP₂ with C on 12.5% of the Al sites (1.4×10²¹ cm⁻³)", "series": ["Dopants on 12.5% of the Al sites of InAlP₂ (1.4×10²¹ cm⁻³)", "C on Al in InAlP₂"], "host": {"name": "InAlP₂", "space_group": "P-4m2", "conventional_vectors_ang": {"a": [0.0, -4.016, 0.0], "b": [4.016, 0.0, 0.0], "c": [0.0, 0.0, 5.694]}, "about": "Its lattice was relaxed beforehand in our DFT code, with r²SCAN. It's an ordered model of an alloy whose real crystals are usually disordered.", "conduction_edge_at": "M", "valence_edge_at": "Γ"}, "cell": {"about": "One neutral dopant in a periodic cell with the undoped lattice, so the dopants form an ordered array, all of them substitutional, with no pairs, clusters or compensating defects. It doesn't show whether so much can be dissolved, or how much of it would be active in a real sample. In particular, one neutral dopant can't form a negative DX centre by taking another's electron.", "formula": "In8Al7P16C", "nearest_dopants_apart_ang": 9.8, "vectors_ang": [[0.0, 8.033, 5.694], [8.033, 0.0, -5.694], [0.0, 8.033, -5.694]]}, "structure": {"method": "r²SCAN in VASP 6.6.1 (our patched build), on a k-mesh of 3×3×3, through Γ, with our own optimiser. PBEsol first relaxed 6 starts with no symmetry in a cell of 64 atoms: the dopant on its site, with its neighbours moved out or in, with a bond broken in either of two ways, and shaken. r²SCAN then relaxed the lowest few there, each with the symmetry that it nearly had, and the best once more with no symmetry and a bond stretched. The lowest, and up to three others that might be lower at this concentration, were then relaxed in this cell. A form with less symmetry is taken only if it's lower by about 0.03 eV. In r²SCAN, a dopant whose valence differs from the replaced atom's began with a moment, and unless one is given lost it, or was lower without it. A hybrid's own relaxation, which wasn't run, might trap a carrier that this leaves free.", "site": "Al site, beside 4 P", "point_group": "m", "keeps_the_site's_symmetry": false, "dopant's_move_ang": 0.65, "bonds_ang": ["P 1.863", "P 1.882", "P 1.882", "P 3.020"], "moment_bohr_magnetons": 1.0, "the_replaced_atom's_bonds_ang": ["P 2.389", "P 2.389", "P 2.389", "P 2.389"], "atoms_near_the_dopant_ang": ["C 0.000 0.000 0.000", "P 1.270 0.000 -1.364", "P -0.445 -1.643 0.801", "P -0.445 1.643 0.801", "P -2.571 0.000 -1.584", "Al 3.432 0.000 -0.273", "In 1.460 -1.969 2.501", "In 1.460 1.969 2.501", "In 1.386 -1.982 -3.115", "In 1.386 1.982 -3.115", "Al -0.528 3.900 -0.396", "Al -0.528 -3.900 -0.396", "In -2.514 -1.909 2.435", "In -2.514 1.909 2.435", "P 3.464 -2.032 0.955", "P 3.464 2.032 0.955"], "other_forms": [{"energy_over_it_eV": 0.15, "site": "Al site, beside 4 P", "point_group": "-42m", "keeps_the_site's_symmetry": true, "dopant's_move_ang": 0.0, "bonds_ang": ["P 2.044", "P 2.044", "P 2.044", "P 2.044"], "moment_bohr_magnetons": 0.87}], "notes": ["Another site or form lies close, and the other methods might prefer it."]}, "lattice_strain": {"method": "r²SCAN in VASP 6.6.1 (our patched build): the doped cell's stress, less the undoped cell's and corrected for the plane waves' cutoff and the forces left on its atoms, over the host's stiffness. This is the strain that would free the cell, to first order, averaged over the dopant's orientations. It includes the free carriers' own effect. The bands below are at the undoped lattice, and the gap's further change is the undoped host's under this strain, in r²SCAN.", "known_error": "Against measured lattices, for 17 dopants in Si, Ge, diamond, GaAs, GaSb and two oxides, the median error in the strain over the dopants' density was 0.25 Å³, or 9%, with every sign right, which passed our check. In those oxides, Nb's in SrTiO₃ was 1% too large, and Sn's in In₂O₃ 37% too small. It has no layered host.", "mean_linear_strain_percent": -0.777, "by_axis_percent": {"across c": -0.834, "along c": -0.663}, "linear_strain_over_the_dopants'_density_ang3": -5.71, "gap's_further_change_eV": -0.046}, "bands": {"method": "Each method is a self-consistent run in VASP 6.6.1 (our patched build) on the structure above, with a Gaussian smearing of 0.08 eV and no spin–orbit coupling. Our own script unfolds its orbitals by projecting them on the host's Bloch states. A doped cell's band edge is where most of the weight of the host's edge state has gone, so the dopant's own states may lie in the gap beyond it. Where the dopant splits degenerate states, an edge or valley is the mean of those that fold onto one k-point of the cell. Changes are from the same cell with no dopant, and an edge's own shift is against the mean potential at the cores of the host's atoms beyond the dopant's neighbours. A share on an atom is that of the weight within all the atoms' spheres. Carriers count as free where over half of their orbital (or 35%, if that gives a whole number of them) lies on the host's few states nearest the edge, or nearly all on its nearest dozen, and the edge itself holds some. Two filled orbitals that share one such state evenly count as one. The plane waves reach 430 eV, with the PAW files Al_GW, C_GW, In_d_GW and P_GW. Levels are from the doped cell's valence edge, and their ranges are over the k-points that were run. The dopant's own are the states with over a quarter of their weight on it, within the energies that were looked at. For these levels, an edge that isn't well defined is taken as the undoped cell's, aligned by the potential at the cores, or, in a cell with no free carriers or partly filled band, as its lowest empty level, if that is higher.", "known_error": "Which of a dopant's carriers are bound, and its own levels, weren't checked against measurements, and one dopant in a cell can't be a mixture of charge states. Mo on 6.25% of In₂O₃'s In sites has no free electrons here in HSE06, though measured Mo-doped films have 2 to 5×10²⁰ cm⁻³. In our tests on F in ZnO and Al in Si, a cutoff of 620 eV with finer grids moved the meta-GGAs' change of gap, Fermi level and mass by at most 1%. For Al in 54 atoms of Si, a finer k-mesh moved HSE06's by 3%, 1% and under 1%. The array's shape matters. For 147 dopants in two shapes of cell, scaled to one concentration, r²SCAN's change of gap differed by a median of 0.012 eV (28% of it), and for one in ten by over 0.04 eV, or more than its own size. ", "HSE06, a screened hybrid": {"k_mesh": "2×2×2, shifted off Γ", "spin": "It was started with a moment, and the array's moments are all parallel. An edge's level is the two spins' mean.", "outcome": "It gives no free carriers.", "moment_bohr_magnetons": {"cell": 1.0, "in_the_dopant's_sphere": 0.34, "in_its_neighbours'": 0.04}, "undoped_gap_eV": 2.265, "conduction_edge": {"note": "It isn't well defined, since the dopant spreads its weight over levels that lie well apart.", "split_in_the_minority_spin_between": [{"shift_eV": -0.632, "weight_percent": 16}, {"shift_eV": -0.002, "weight_percent": 16}, {"shift_eV": 0.195, "weight_percent": 33}, {"shift_eV": 0.24, "weight_percent": 11}, {"shift_eV": 0.468, "weight_percent": 13}]}, "valence_edge": {"note": "It isn't well defined, since the dopant spreads its weight over levels that lie well apart.", "split_in_the_majority_spin_between": [{"shift_eV": 0.021, "weight_percent": 45}, {"shift_eV": 0.1, "weight_percent": 12}, {"shift_eV": 0.56, "weight_percent": 25}]}, "gap_between_the_cell's_filled_and_empty_bands_at_the_k_points_run_eV": 1.072, "next_valleys": [{"band": "conduction", "at": "0.21 of the way from Γ to Z", "from_the_edge_when_undoped_eV": 0.136, "change_eV": null}, {"band": "conduction", "at": "R", "from_the_edge_when_undoped_eV": 0.327, "change_eV": null}], "impurity_bands_in_the_gap": [{"spin": "majority", "range_at_its_few_k_points_eV": [0.3, 0.56], "on_the_dopant_percent": 27, "on_its_neighbours_percent": 29, "can_hold_electrons": 1}, {"spin": "minority", "range_at_its_few_k_points_eV": [1.63, 1.89], "on_the_dopant_percent": 31, "on_its_neighbours_percent": 18, "can_hold_electrons": 1}, {"spin": "majority", "range_at_its_few_k_points_eV": [1.76, 2.32], "on_the_dopant_percent": 11, "on_its_neighbours_percent": 26, "can_hold_electrons": 1}], "dopant's_own_levels": [{"shell": "p", "spin": "majority", "range_at_its_few_k_points_eV": [0.43, 0.48], "on_the_dopant_percent": 27}, {"shell": "p", "spin": "minority", "range_at_its_few_k_points_eV": [1.77, 1.83], "on_the_dopant_percent": 31}], "energies_looked_at_eV": [-1.1, 4.4], "notes": ["Its k-mesh is too coarse to give a wide band's mean level or filling, and may part one such band into several entries."]}, "r²SCAN, a meta-GGA": {"k_mesh": "6×6×6, shifted off Γ", "spin": "It was started with a moment, and the array's moments are all parallel. An edge's level is the two spins' mean.", "outcome": "It gives no free carriers.", "moment_bohr_magnetons": {"cell": 1.0, "in_the_dopant's_sphere": 0.35, "in_its_neighbours'": 0.04}, "undoped_gap_eV": 1.92, "conduction_edge": {"note": "It isn't well defined, since the dopant spreads its weight over levels that lie well apart.", "split_in_the_minority_spin_between": [{"shift_eV": -0.624, "weight_percent": 16}, {"shift_eV": -0.09, "weight_percent": 8}, {"shift_eV": 0.168, "weight_percent": 40}, {"shift_eV": 0.221, "weight_percent": 8}, {"shift_eV": 0.419, "weight_percent": 14}]}, "valence_edge": {"note": "It isn't well defined, since the dopant spreads its weight over levels that lie well apart.", "split_in_the_majority_spin_between": [{"shift_eV": 0.02, "weight_percent": 45}, {"shift_eV": 0.132, "weight_percent": 12}, {"shift_eV": 0.546, "weight_percent": 24}]}, "gap_between_the_cell's_filled_and_empty_bands_at_the_k_points_run_eV": 0.714, "next_valleys": [{"band": "conduction", "at": "0.21 of the way from Γ to Z", "from_the_edge_when_undoped_eV": 0.134, "change_eV": null}, {"band": "conduction", "at": "R", "from_the_edge_when_undoped_eV": 0.267, "change_eV": null}], "impurity_bands_in_the_gap": [{"spin": "majority", "mean_eV": 0.47, "range_eV": [0.32, 0.58], "filled_percent": 100, "on_the_dopant_percent": 28, "on_its_neighbours_percent": 27, "can_hold_electrons": 1}, {"spin": "minority", "mean_eV": 1.48, "range_eV": [1.3, 1.56], "filled_percent": 0, "on_the_dopant_percent": 29, "on_its_neighbours_percent": 19, "can_hold_electrons": 1}, {"spin": "majority", "mean_eV": 1.76, "range_eV": [1.36, 1.98], "filled_percent": 0, "on_the_dopant_percent": 13, "on_its_neighbours_percent": 29, "can_hold_electrons": 1}], "dopant's_own_levels": [{"shell": "p", "lies": "in the gap", "spin": "minority", "mean_eV": 1.5, "range_eV": [1.4, 1.56], "filled_percent": 0, "on_the_dopant_percent": 31}], "energies_looked_at_eV": [-0.8, 3.8]}, "TASK, a meta-GGA made for band gaps": {"k_mesh": "6×6×6, shifted off Γ", "spin": "It was started with a moment, and the array's moments are all parallel. An edge's level is the two spins' mean.", "outcome": "It gives no free carriers.", "moment_bohr_magnetons": {"cell": 1.0, "in_the_dopant's_sphere": 0.38, "in_its_neighbours'": 0.01}, "undoped_gap_eV": 2.321, "conduction_edge": {"shift_eV": -0.099, "weight_kept_percent": 88, "on_the_dopant_percent": 1.2, "split_in_the_majority_spin_between": [{"shift_eV": -0.133, "weight_percent": 83}, {"shift_eV": 1.295, "weight_percent": 8}], "minority_spin_over_majority_eV": 0.019}, "valence_edge": {"note": "It isn't well defined, since the dopant spreads its weight over levels that lie well apart.", "split_in_the_majority_spin_between": [{"shift_eV": 0.035, "weight_percent": 45}, {"shift_eV": 0.208, "weight_percent": 14}, {"shift_eV": 0.68, "weight_percent": 20}]}, "gap_between_the_cell's_filled_and_empty_bands_at_the_k_points_run_eV": 0.835, "next_valleys": [{"band": "conduction", "at": "0.21 of the way from Γ to Z", "from_the_edge_when_undoped_eV": 0.366, "change_eV": 0.155}, {"band": "conduction", "at": "R", "from_the_edge_when_undoped_eV": 0.37, "change_eV": -0.06}], "impurity_bands_in_the_gap": [{"spin": "minority", "mean_eV": 0.07, "range_eV": [-0.18, 0.38], "filled_percent": 100, "on_the_dopant_percent": 1, "on_its_neighbours_percent": 47, "can_hold_electrons": 1}, {"spin": "majority", "mean_eV": 0.63, "range_eV": [0.49, 0.74], "filled_percent": 100, "on_the_dopant_percent": 30, "on_its_neighbours_percent": 28, "can_hold_electrons": 1}, {"spin": "minority", "mean_eV": 1.71, "range_eV": [1.58, 1.79], "filled_percent": 0, "on_the_dopant_percent": 34, "on_its_neighbours_percent": 21, "can_hold_electrons": 1}], "dopant's_own_levels": [{"shell": "p", "lies": "in the gap", "spin": "majority", "mean_eV": 0.63, "range_eV": [0.51, 0.74], "filled_percent": 100, "on_the_dopant_percent": 31}, {"shell": "p", "lies": "in the gap", "spin": "minority", "mean_eV": 1.71, "range_eV": [1.62, 1.79], "filled_percent": 0, "on_the_dopant_percent": 34}], "energies_looked_at_eV": [-1.1, 4.5], "notes": ["This method puts another state lowest at the conduction edge's k-point than the others do, so its edge and its change of gap are that state's."]}, "LAK, a meta-GGA made for gaps and bonding": {"k_mesh": "6×6×6, shifted off Γ", "spin": "It was started with a moment, and the array's moments are all parallel. An edge's level is the two spins' mean.", "outcome": "It gives no free carriers.", "moment_bohr_magnetons": {"cell": 1.0, "in_the_dopant's_sphere": 0.36, "in_its_neighbours'": 0.02}, "undoped_gap_eV": 2.325, "conduction_edge": {"note": "It isn't well defined, since the dopant spreads its weight over levels that lie well apart.", "split_in_the_minority_spin_between": [{"shift_eV": -0.783, "weight_percent": 13}, {"shift_eV": -0.119, "weight_percent": 8}, {"shift_eV": 0.163, "weight_percent": 53}, {"shift_eV": 0.426, "weight_percent": 14}]}, "valence_edge": {"note": "It isn't well defined, since the dopant spreads its weight over levels that lie well apart.", "split_in_the_majority_spin_between": [{"shift_eV": -0.184, "weight_percent": 8}, {"shift_eV": 0.031, "weight_percent": 45}, {"shift_eV": 0.223, "weight_percent": 12}, {"shift_eV": 0.611, "weight_percent": 21}]}, "gap_between_the_cell's_filled_and_empty_bands_at_the_k_points_run_eV": 0.858, "next_valleys": [{"band": "conduction", "at": "0.21 of the way from Γ to Z", "from_the_edge_when_undoped_eV": 0.137, "change_eV": null}, {"band": "conduction", "at": "R", "from_the_edge_when_undoped_eV": 0.324, "change_eV": null}], "impurity_bands_in_the_gap": [{"spin": "minority", "mean_eV": 0.09, "range_eV": [-0.14, 0.38], "filled_percent": 100, "on_the_dopant_percent": 1, "on_its_neighbours_percent": 48, "can_hold_electrons": 1}, {"spin": "majority", "mean_eV": 0.58, "range_eV": [0.45, 0.68], "filled_percent": 100, "on_the_dopant_percent": 30, "on_its_neighbours_percent": 29, "can_hold_electrons": 1}, {"spin": "minority", "mean_eV": 1.69, "range_eV": [1.54, 1.75], "filled_percent": 0, "on_the_dopant_percent": 34, "on_its_neighbours_percent": 20, "can_hold_electrons": 1}, {"spin": "majority", "mean_eV": 2.06, "range_eV": [1.71, 2.26], "filled_percent": 0, "on_the_dopant_percent": 13, "on_its_neighbours_percent": 30, "can_hold_electrons": 1}, {"spin": "minority", "mean_eV": 2.22, "range_eV": [1.96, 2.43], "filled_percent": 0, "on_the_dopant_percent": 15, "on_its_neighbours_percent": 27, "can_hold_electrons": 1}], "dopant's_own_levels": [{"shell": "p", "lies": "in the gap", "spin": "majority", "mean_eV": 0.57, "range_eV": [0.45, 0.68], "filled_percent": 100, "on_the_dopant_percent": 30}, {"shell": "p", "lies": "in the gap", "spin": "minority", "mean_eV": 1.69, "range_eV": [1.57, 1.75], "filled_percent": 0, "on_the_dopant_percent": 34}], "energies_looked_at_eV": [-1.0, 4.1]}, "agreement": "The methods agree on the number of free carriers."}, "run_times": ["PBEsol relaxation of a doped cell in VASP, 6 runs (64 atoms): 272 to 576 s each on 8 vCPUs (AMD EPYC, Intel Xeon).", "r²SCAN relaxation of a doped cell in VASP, 4 runs (32 to 64 atoms): 968 to 5,010 s each on 32 vCPUs (AMD EPYC, Intel Xeon).", "r²SCAN relaxation of a doped cell in VASP (32 atoms): 487 s on 16 vCPUs (AMD EPYC).", "r²SCAN stress of the doped cell in VASP (32 atoms): 3,303 s on 32 vCPUs (Intel Xeon).", "r²SCAN stress of the undoped cell in VASP (32 atoms): 603 s on 32 vCPUs (AMD EPYC).", "r²SCAN bands of the doped cell in VASP (32 atoms): 2,163 s on 32 vCPUs (AMD EPYC).", "r²SCAN bands of the undoped cell in VASP (32 atoms): 518 s on 32 vCPUs (AMD EPYC).", "TASK bands of the doped cell in VASP (32 atoms): 1,834 s on 32 vCPUs (Intel Xeon).", "TASK bands of the undoped cell in VASP (32 atoms): 414 s on 32 vCPUs (AMD EPYC).", "LAK bands of the doped cell in VASP (32 atoms): 3,303 s on 32 vCPUs (AMD EPYC).", "LAK bands of the undoped cell in VASP (32 atoms): 549 s on 32 vCPUs (AMD EPYC).", "HSE06 bands of the doped cell in VASP (32 atoms): 2,803 s on 32 vCPUs (Intel Xeon).", "HSE06 bands of the undoped cell in VASP (32 atoms): 1,160 s on 32 vCPUs (Intel Xeon)."]}